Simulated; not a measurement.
{"formula": "TiCoRuZn", "space_group": "F-43m", "property": "relaxed structure and formation energy", "method": {"name": "r²SCAN", "program": "dft", "known_error": "On magnetic metals in our tests, it missed measured formation enthalpies by 0.08 eV per atom and volumes by 2% on average. Its competing phases and elements may have used any of our builds. Put on one zero, their energies agreed within 0.13 meV per atom in nine of ten, but about one magnetic run in fifty ended in another state."}, "notes": ["A learned potential took the relaxation's first steps, and DFT finished it. No distortion of lower symmetry was looked for, except any that an order of spins or orbitals brings, so the crystal may be unstable against one.", "The hull is built from a list of measured and predicted phases of these elements, in the same method. Most of those were relaxed by a learned potential and then loosely by DFT, which in a few left the potential's cell as it was.", "In our tests the cohesive energies of 22 transition metals missed by 0.4 eV per atom on average, and a compound carries its elements' errors in proportion.", "The states at the Fermi level are averaged over about 0.1 eV.", "Our list of phases has no other structure of this formula, so none was compared.", "r²SCAN puts the magnetic metals Cr, Fe and Co too low in energy beside many of their compounds, so one that has been made can seem unstable, most of all where that element is among its competing phases. In our tests, the formation energies of CoSb, Co₂P, Zr₂Co, HfCo₂, FeGe, FeSi and Cr₃Si lay about 0.1 to 0.2 eV per atom above measured ones, but those of Pt's alloys with Cr or Fe (CrPt₃, FePt, FePt₃ and Fe₃Pt) lay about as far below.", "r²SCAN can give a metal moments that are too large, or that the real one lacks, and can choose the wrong order."], "caution": "Some of these results are doubtful; see the notes after them.", "structure": {"cell": {"a": 5.946}, "sites": [["Ti", "4a", 0, 0, 0], ["Co", "4c", 0.25, 0.25, 0.25], ["Ru", "4d", 0.75, 0.75, 0.75], ["Zn", "4b", 0.5, 0.5, 0.5]], "relaxed_in": "r²SCAN", "before_relaxation": {"source": "a calculated one from the Open Quantum Materials Database", "space_group": "F-43m", "cell": {"a": 5.971}, "sites": [["Ti", "4a", 0, 0, 0], ["Co", "4c", 0.25, 0.25, 0.25], ["Ru", "4d", 0.75, 0.75, 0.75], ["Zn", "4b", 0.5, 0.5, 0.5]]}}, "values": {"formation_energy_eV_per_atom": -0.31, "energy_above_hull_meV_per_atom": 138, "cohesive_energy_eV_per_atom": 4.6, "band_gap_eV": 0.0, "states_at_fermi_level_per_eV_per_atom": 0.9, "unenhanced_sommerfeld_coefficient_mJ_per_K2_per_mol_of_atoms": 2.13, "density_g_per_cm3": 8.63, "volume_Å3_per_atom": 13.14, "magnetic_order": "antiferromagnetic", "kind_of_order_is_decided_in_this_method": true, "net_moment_μB_per_formula_unit": 0.0, "dimensions_of_bonding": 3, "is_polar": false, "nearest_neighbours_Å": {"Co–Zn": 2.57, "Ti–Co": 2.57, "Ti–Ru": 2.57}, "neighbours": {"Ti": "4 Co at 2.57 Å, 4 Ru at 2.57 Å and 6 Zn at 2.97 Å", "Co": "4 Ti at 2.57 Å, 4 Zn at 2.57 Å and 6 Ru at 2.97 Å", "Ru": "4 Ti at 2.57 Å, 4 Zn at 2.57 Å and 6 Co at 2.97 Å", "Zn": "4 Co at 2.57 Å, 4 Ru at 2.57 Å and 6 Ti at 2.97 Å"}, "lowest_mixture_of_other_formulas": [{"formula": "TiRu", "space_group": "Pm-3m", "share_of_atoms": 0.5, "formation_energy_eV_per_atom": -0.839, "structure_is_from": "the Materials Project"}, {"formula": "Co2Zn3", "space_group": "P4_132", "share_of_atoms": 0.417, "formation_energy_eV_per_atom": -0.069, "structure_is_from": "our own calculations"}, {"formula": "Co", "share_of_atoms": 0.083}], "energy_above_that_mixture_meV_per_atom": 138}, "notes_on_the_results": {"notes": ["The formation energy is relative to ω-Ti (lower in r²SCAN than its usual form), ferromagnetic fcc Co (lower in r²SCAN than its usual form), hcp Ru and hcp Zn.", "In its magnetic order, a distortion strains the crystal by up to 0.3%, which is averaged out in the structure that is given."]}, "run_times": {"relaxation_and_ground_state": ["The learned potential PET-OMat, first guess at the structure, which DFT may not use (4 atoms): 14 s on 4 vCPUs (AMD EPYC).", "r²SCAN single point, 11 runs: from 7 s (4 atoms, 9×9×9 k-mesh, light settings) to 1.8 min (16 atoms, 6×6×6 k-mesh, spin-polarised, light settings) on 4 vCPUs (Intel Xeon), summing to 6.7 min.", "r²SCAN single point (8 atoms, 2,048 k-points, spin-polarised): 32 s on 16 vCPUs (Intel Xeon).", "r²SCAN relaxation (4 atoms, 9×9×9 k-mesh, spin-polarised, 5 steps): 17 s on 4 vCPUs (Intel Xeon).", "r²SCAN relaxation, 2 runs (spin-polarised): 9 s (8 atoms, 392 k-points, 4 steps) and 22 s (4 atoms, 16×16×16 k-mesh, 5 steps) on 16 vCPUs (Intel Xeon).", "r²SCAN single point with band energies (8 atoms, 2,048 k-points, bands at 213 k-points, spin-polarised): 61 s on 16 vCPUs (Intel Xeon).", "Together these used 62 vCPU-minutes."]}}